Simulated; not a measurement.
{"property": "capture of carriers at a defect's level", "host": "monoclinic ZrO₂", "formula": "ZrO2", "space_group": "P2_1/c", "defect": "Si on a site of Zr", "symbol": "Si_Zr", "level": "(+1/0)", "method": "Every value is calculated by DFT, and not measured, in our plane-wave PAW DFT code. Each is under its method's name: the screened hybrid HSE06; DD-r²SCAN, which is r²SCAN with a share of 1/ε∞ = 0.206 of unscreened exact exchange; the middle-range hybrid HISS; or plain r²SCAN, whose gap is too narrow. The cell has 144 sites, on r²SCAN's lattice, with one mean-value k-point and smooth cutoffs centred on 510 eV (HSE06 and HISS) and 540 eV (DD-r²SCAN and r²SCAN). Each charge's start came from a search of many sites, shapes and spins in r²SCAN and HSE06, on an earlier build. HSE06 relaxed those starts. To find two states that a downhill path joins, one charge's structure is then given the other charge and relaxed. Each method relaxed both states at those spins, and followed each along the line through the minima, with closed shells kept unpolarised. Lower electronic states were searched for at both minima's structures, and not at the other points. The points take a looser SCF tolerance than the default, which moved a test's energy by under 0.2 meV. Where the carrier leaves its orbital on the defect, the difference of the two curves is extended as a straight line. Levels have Kumagai and Oba's correction (Phys. Rev. B 89, 195205), and count from that method's own band edges. The ions beyond the cell are added, as a second vibration that a point charge displaces, to the relaxation energies, Huang–Rhys factors, light, barriers and cross-sections. Cross-sections follow Alkauskas, Yan and Van de Walle (Phys. Rev. B 90, 075202), on each method's anharmonic curves. All take HSE06's electron–phonon coupling with the bands within 26 meV of the edge, uncorrected for the cell's charge, and a point charge's Sommerfeld factor at HSE06's harmonic mean mass. That analysis is by our own code. There is no spin–orbit coupling, dispersion term, vibrational entropy or narrowing of the gap by vibrations.", "lab_check": {"result": "This kind missed most of the marks that were set before it was compared with measurements. Only its levels passed. The figures are HSE06's, mostly for Si, Ge and GaN, and no gate oxide or silicon nitride was checked.", "levels": "Passed in HSE06 and DD-r²SCAN, and missed in the other two. 55 of 57 were found, and missed by 0.13 eV on average (10% of the gap), and by up to 0.67. DD-r²SCAN's missed by 0.13, HISS's by 0.18 and r²SCAN's by 0.28. Differences within a host missed by 0.14 eV, which is 90% of their mean size, though those over 0.2 eV had the right sign in 93% of pairs. The only three in oxides (Ga₂O₃ and ZnO) were all about 0.4 eV too shallow (34 to 71% of their depth). HSE06's gaps of GaN and AlN are 8% too narrow, and the other hybrids' 5 to 16% too wide. Oxides' gaps may be further off.", "relaxation_energies": "Missed. 20 were too large by 0.17 eV on average (53% of the measured mean), as an offset and not a factor, and the other hybrids' were larger still. In GaN about 0.07 eV of that comes from how the measured ones are defined. Changes within a host were good to 28%, and those over 0.1 eV had the right sign in 96% of pairs. Ten phonon energies were 37% too low, largely as they leave out the ions beyond the cell.", "light": "Missed. All 16 energies were too low, by 0.45 eV on average (17%; DD-r²SCAN's missed by 12% and HISS's by 11%) and by up to 1.3 in ZnO, though changes over 0.2 eV within a host all had the right sign. Ten widths in GaN were within 11% on average, but their order was unreliable.", "cross_sections": "Missed badly. 30 of 44 got a value. The 16 that release under three times their relaxation energy were off by a median factor of 10, and by up to 10⁵. The other 14 were off by a median factor of about 6,000, and by up to 10¹⁰ or more, nearly all too low, as were all 7 at attractive centres.", "barriers": "Missed. The cross-sections' own had a value for only 11, which missed by 0.02 eV on average, or as much as their size. Of the 16 classical barriers on the curves, 8 were under 0.1 eV, and the rest were 0.12 to 2.3 eV. So a high barrier or a small cross-section here doesn't show that the real capture is slow."}, "known_error": "A random sample, of 69 levels of 25 defects, was repeated in HSE06 in a cell about twice as large, at one k-point. In gaps over 2 eV the levels moved by 0.3% of the gap on average, the relaxation energies by 1.5% of their mean and the barriers by 5% of theirs. In narrower gaps those were 1.3%, 7% and 27%, the last mostly in a few cases. Cross-sections typically moved under twofold, but at worst by over 10⁵ (in Ge). By the later, fuller set of those repeats, about one in nine distances between the minima, and one in seven Huang–Rhys factors, moved by 10% or more. Searching 26 crossings in all coordinates changed their barriers by about 20% of their mean, and lowered 5 by over 0.1 eV. In a small cell, VASP's HSE06 repeated 172 sums of the two relaxation energies to 0.3% of their mean in the wider gaps, and to 0.5% in the narrower. In one more it ended in another electronic state, and was 55% higher. A barrier that rests on an extended curve is rough. Searching 61 defects again, with three times the random moves, found a lower state at 7 of their 183 stable charges (4%).", "definitions": "Q is the mass-weighted distance along the straight line from the higher charge's minimum (x = 0) to the lower's (x = 1). A charge's relaxation energy is its energy at the other's structure above its own minimum. Its phonon energy is from the cell's curvature along Q about that minimum, and its Huang–Rhys factor counts the phonons in its relaxation. A barrier on the curves is the least classical energy at which the two states meet, with the carrier at its band's edge. Tunnelling or a crossing off the line can make a real activation energy far lower, and a repulsive centre's field adds to it. Marcus's is (released − λ)²/4λ, for the mean relaxation energy λ, where the two are within twofold. A capture is inverted if it releases more than the final charge's relaxation energy. Light's energies are vertical ones, between the level and that band's edge. They're given where they lie in the gap and both charges keep the carrier on the defect, and don't show that it glows. A width is at half height, for a Gaussian. It takes one vibration along the line for all those in the cell, and so is narrower than they would give wherever soft and stiff ones both take part. A cross-section is for direct capture by many phonons alone, into one final structure, and is the coefficient over √(3kT/m), with the density-of-states mass. It leaves out capture through excited or hydrogen-like states, other vibrations, Auger capture and light, so a real one can be far larger. The carrier is taken to be in its band, though many oxides trap holes by themselves. A host's atom between the sites, with an empty site beside it, has sometimes just swung aside by about 1 Å, with its bonds whole. A small v is a vacancy.", "notes_with_values_in_HSE06_unless_they_name_another_method": ["In this host HSE06 traps a hole with no defect, about 0.18 eV from its band's edge. So a defect binds one only by as much as its level is deeper than that.", "Some of these results are doubtful; see the notes after them."], "band_gap_eV": {"HSE06": 5.29, "DD-r²SCAN": 6.01, "HISS": 6.14, "r²SCAN": 4.15}, "level_above_valence_band_eV": {"HSE06": 0.73, "DD-r²SCAN": 1.1, "HISS": 1.2, "r²SCAN": 0.05}, "distance_between_the_minima_u½Å": {"HSE06": 2.58, "DD-r²SCAN": 2.57, "HISS": 2.62, "r²SCAN": 2.36}, "longest_move_of_an_atom_Å": {"HSE06": 0.2, "DD-r²SCAN": 0.21, "HISS": 0.22, "r²SCAN": 0.16}, "part_of_each_relaxation_energy_from_ions_beyond_the_cell_eV": 0.27, "states": [{"charge": 1, "net_spin_μB": 1, "relaxation_is_a_rough_one_from_an_extended_curve_in": "HSE06, DD-r²SCAN and r²SCAN", "relaxation_energy_eV": {"HSE06": 1.18, "DD-r²SCAN": 1.25, "HISS": 1.38, "r²SCAN": 1.09}, "phonon_energy_meV": {"HSE06": 36, "DD-r²SCAN": 36, "HISS": 38, "r²SCAN": 32}, "Huang_Rhys_factor": {"HSE06": 29.0, "DD-r²SCAN": 30.0, "HISS": 33.0, "r²SCAN": 29.0}}, {"charge": 0, "net_spin_μB": 0, "relaxation_energy_eV": {"HSE06": 1.56, "DD-r²SCAN": 1.54, "HISS": 1.61, "r²SCAN": 1.28}, "phonon_energy_meV": {"HSE06": 41, "DD-r²SCAN": 41, "HISS": 42, "r²SCAN": 39}, "Huang_Rhys_factor": {"HSE06": 35.0, "DD-r²SCAN": 34.0, "HISS": 35.0, "r²SCAN": 29.0}}], "electron_capture": {"reaction": "Si_Zr(+1) + e⁻ → Si_Zr(0)", "centre": "attractive", "energy_released_eV": {"HSE06": 4.56, "DD-r²SCAN": 4.91, "HISS": 4.93, "r²SCAN": 4.1}, "Marcus's_barrier_eV": {"HSE06": 1.87, "DD-r²SCAN": 2.21, "HISS": 1.99, "r²SCAN": 1.8}, "emitted_light_eV": {"HSE06": 3.0, "DD-r²SCAN": 3.37, "HISS": 3.33, "r²SCAN": 2.82}, "its_width_at_0_K_eV": {"HSE06": 0.67, "DD-r²SCAN": 0.65, "HISS": 0.66, "r²SCAN": 0.63}, "doubts_on_the_cross_section": "An attractive centre often captures much faster through its hydrogen-like states.", "direct_multiphonon_cross_section_at_300_K_cm²": {"HSE06": "under 1e-24", "DD-r²SCAN": "under 1e-24", "HISS": "under 1e-24", "r²SCAN": "under 1e-24"}, "in_HSE06": {"coupling_eV_per_u½Å": 0.0082, "coupling_taken_at": "Si_Zr(+1)", "Sommerfeld_factor_at_300_K": 9.7}}, "hole_capture": {"reaction": "Si_Zr(0) + h⁺ → Si_Zr(+1)", "centre": "neutral", "energy_released_eV": {"HSE06": 0.73, "DD-r²SCAN": 1.1, "HISS": 1.2, "r²SCAN": 0.05}, "barrier_rests_on_an_extended_curve_in": "HSE06, DD-r²SCAN and r²SCAN", "barrier_on_the_curves_eV": {"HSE06": 0.05, "DD-r²SCAN": 0.01, "HISS": 0.01}, "Marcus's_barrier_eV": {"HSE06": 0.07, "DD-r²SCAN": 0.02, "HISS": 0.01, "r²SCAN": 0.27}, "absorbed_light_that_frees_the_carrier_eV": {"HSE06": 2.29, "DD-r²SCAN": 2.64, "HISS": 2.81, "r²SCAN": 1.33}, "doubts_on_the_cross_section": "A value over 1.3e-14 cm² passes what s-wave scattering allows at 300 K, so it only shows that the capture is very fast.", "direct_multiphonon_cross_section_at_300_K_cm²": {"HSE06": 5.5e-15, "DD-r²SCAN": 2.6e-14, "HISS": 2.6e-14, "r²SCAN": 1.6e-18}, "its_range_among_the_hybrids_in_decades": 0.7, "in_HSE06": {"coupling_eV_per_u½Å": 0.036, "coupling_taken_at": "Si_Zr(+1)", "Sommerfeld_factor_at_300_K": 1.0, "coefficient_at_300_K_cm³_per_s": 3.5e-08, "cross_section_cm²": {"150 K": 5.6e-15, "450 K": 5.6e-15}, "its_activation_energy_near_300_K_eV": 0.0}}, "agreement_between_methods": {"the_level_lies": {"in the gap's lower half": "HSE06, DD-r²SCAN, HISS and r²SCAN"}, "the_lower_barrier_on_the_curves_is": {"the hole's": "HSE06, DD-r²SCAN, HISS and r²SCAN"}, "the_electron's_capture_is": {"inverted": "HSE06, DD-r²SCAN, HISS and r²SCAN"}, "the_hole's_capture_is": {"not inverted": "HSE06, DD-r²SCAN, HISS and r²SCAN"}, "range_of_λ_among_the_hybrids_as_percent_of_its_mean": 9}, "atoms_in_HSE06": {"orbital_that_takes_the_carrier": "By Löwdin's projections at x = 0.5 and one k-point, which can make like atoms differ, it has 50% on O5 (mostly p) and 30% on O6 (mostly p), and 7% on the half of the atoms that is furthest from the defect.", "bonds_and_near_distances_that_change_most_Å_from_+1_to_0": ["O5–O6 2.18 → 2.48", "O6–Zr4 2.177 → 2.027", "O5–Zr3 2.270 → 2.129", "O7–Zr2 2.227 → 2.339", "Zr1–O8 2.141 → 2.221", "Zr3–O10 2.045 → 2.111", "Zr1–O9 2.057 → 2.120"], "columns": "atom | place at x = 0, in Å from the defect's middle | move to x = 1, in Å | moments at x = 0 and 1, in μB | Bader charges likewise", "nearest_atoms": ["Si1 | 0.00 0.00 0.00 | 0.01 0.04 0.01 | 0.00 0.00 | 3.27 3.27", "O1 | -0.62 -1.03 1.10 | 0.01 0.03 0.00 | 0.00 0.00 | -1.55 -1.55", "O2 | -0.91 1.37 0.08 | -0.05 0.01 -0.01 | 0.01 0.00 | -1.54 -1.54", "O3 | -0.52 -0.46 -1.50 | 0.01 0.03 0.01 | 0.00 0.00 | -1.52 -1.52", "O4 | 1.59 -0.46 -0.34 | 0.00 0.01 0.01 | 0.00 0.00 | -1.55 -1.55", "O5 | 1.40 2.05 1.96 | -0.14 -0.01 -0.01 | 0.58 0.00 | -0.97 -1.33", "Zr1 | 2.77 3.12 0.74 | -0.07 -0.07 0.11 | 0.00 0.00 | 2.74 2.73", "Zr2 | 2.29 0.81 3.54 | 0.01 0.11 -0.09 | 0.00 0.00 | 2.74 2.73", "Zr3 | 0.10 3.53 3.10 | 0.02 -0.06 -0.04 | 0.00 0.00 | 2.73 2.73", "O6 | 3.41 2.39 2.73 | 0.19 -0.05 -0.01 | 0.34 0.00 | -1.15 -1.33", "O8 | 2.08 4.68 -0.55 | -0.01 -0.02 0.01 | 0.00 0.00 | -1.38 -1.38", "O10 | -1.12 5.01 3.80 | 0.01 0.00 -0.01 | 0.00 0.00 | -1.34 -1.35", "Zr4 | 5.22 3.56 3.05 | -0.01 -0.03 -0.01 | 0.02 0.00 | 2.73 2.73"]}, "curves_in_HSE06": {"columns": "x | Q in u½Å | the cell's energy in eV above its own minimum, of Si_Zr(+1) | of Si_Zr(0). Brackets mark a point that the curve leaves out, as one charge's electrons are changing their state there or before it, and a dash one that wasn't obtained.", "points": ["-1.50 | -3.88 | 2.610 | (7.719)", "-1.12 | -2.89 | 1.412 | 5.738", "-0.75 | -1.94 | 0.612 | 3.924", "-0.38 | -0.98 | 0.151 | 2.441", "0.00 | 0.00 | 0.000 | 1.287", "0.25 | 0.65 | 0.062 | 0.726", "0.50 | 1.29 | 0.240 | 0.325", "0.75 | 1.94 | 0.514 | 0.082", "1.00 | 2.58 | (0.743) | 0.000", "1.33 | 3.43 | (0.888) | 0.143", "1.67 | 4.31 | (1.332) | 0.605", "2.01 | 5.20 | (2.109) | 1.406", "2.37 | 6.12 | (3.281) | 2.606"]}, "host_crystal": {"primitive_cell_Å": ["5.1534 0.0000 -0.0098", "0.0000 5.2249 0.0000", "-0.8617 0.0000 5.2606"], "supercell_matrix": [[-1, -2, -1], [1, -2, 1], [-2, 1, 1]], "nearest_image_Å": 12.5, "means_over_directions_in_r²SCAN": {"optical_permittivity": 4.86, "static_permittivity": 20.1, "mean_longitudinal_optical_phonon_meV": 87}, "masses_of_one_band_and_valley_in_HSE06": {"electron": {"density_of_states": 3.1, "harmonic_mean": 1.4}, "hole": {"density_of_states": 3.3, "harmonic_mean": 2.6}}}, "notes_on_the_results": {"notes_with_values_in_HSE06_unless_they_name_another_method": ["This Si_Zr(+1) lies 0.07 eV above the lowest that was found at that charge, and so is metastable. The level between the two charges' lowest states is at 0.80 eV from the valence band's edge."]}, "run_times": ["HSE06 relaxation and search for lower electronic states in our DFT code, 4 runs (144 atoms): 20 to 38 s each on one H200.", "HSE06 in our DFT code: both charges' relaxations, the points of both curves, and the searches for lower electronic states (144 atoms): 169 s on one H200.", "HSE06 relaxation of the perfect supercell, and band edges in the primitive cell, in our DFT code (144 atoms): 16 s on one H200.", "HSE06 electron–phonon couplings with the band edges in our DFT code (144 atoms): 81 s on one H200.", "DD-r²SCAN in our DFT code: both charges' relaxations, the points of both curves, and the searches for lower electronic states (144 atoms): 235 s on one H200.", "DD-r²SCAN relaxation of the perfect supercell, and band edges in the primitive cell, in our DFT code (144 atoms): 24 s on one H200.", "HISS in our DFT code: both charges' relaxations, the points of both curves, and the searches for lower electronic states (144 atoms): 221 s on one H100.", "HISS relaxation of the perfect supercell, and band edges in the primitive cell, in our DFT code (144 atoms): 33 s on one H200.", "r²SCAN in our DFT code: both charges' relaxations, the points of both curves, and the searches for lower electronic states (144 atoms): 663 s on 32 vCPUs (Intel Xeon).", "r²SCAN relaxation of the perfect supercell, and band edges in the primitive cell, in our DFT code (144 atoms): 12 s on 32 vCPUs (AMD EPYC)."]}